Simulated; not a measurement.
{"formula": "C2H7I3N2O2", "space_group": "P2_1/c", "property": "orbital make-up of the electronic states", "method": {"name": "r²SCAN+rVV10, with Löwdin's projections of the states", "program": "our DFT code", "known_error": "In our tests on 61 crystals, our DFT code and VASP agreed within 0.05 eV on a centre and 1 point on a share nine times in ten, but another choice of orbitals often changes a share by 10 to 60% of itself, and typically moves a centre by 0.1 eV, or by 0.3 for an early metal's d and 0.7 for a metal's p."}, "notes": ["Our DFT code projects the states on free atoms' orbitals, made orthogonal by Löwdin's method, and our own script averages over energy, so counts and shares are approximate.", "A shell's centre is the mean energy of the middle 80% of its filled states, over all its element's atoms, and its marks are the means around their 10% and 90% points. Its count includes its share of the bonds, so a formally empty shell has one too.", "Energies are from the valence-band top, and states are counted down to −12 eV. A shell may have gaps between its marks, so its centre is a mean and needn't be a level. Weight in a distant band can pull a mark far out, and the centre too.", "The shares of the highest filled and the lowest empty state are means over any states that are degenerate with them. Those within 0.3 eV can differ, since a flatter band nearby can outweigh that state.", "The rest of the states lies in shells that aren't named, such as most elements' outer s, or in no orbital, as between the atoms.", "These states are calculated without spin–orbit coupling, which would split I 5p.", "The remaining notes are on the crystal's structure and ground state.", "With spin–orbit coupling a gap in r²SCAN+rVV10 is usually too narrow, so it needn't be nearer the real one than the gap without."], "caution": "Some of these results are doubtful; see the notes after them.", "values": {"filled_shells": {"C 2p": {"electrons_per_atom": 2.0, "centre_eV": -7.06, "lower_mark_eV": -10.3, "upper_mark_eV": -5.0}, "H 1s": {"electrons_per_atom": 0.5, "centre_eV": -7.97, "lower_mark_eV": -10.6, "upper_mark_eV": -3.6}, "O 2p": {"electrons_per_atom": 4.6, "centre_eV": -4.37, "lower_mark_eV": -7.9, "upper_mark_eV": -1.8}, "N 2p": {"electrons_per_atom": 3.7, "centre_eV": -7.49, "lower_mark_eV": -10.0, "upper_mark_eV": -2.7}, "I 5p": {"electrons_per_atom": 5.2, "centre_eV": -1.25, "lower_mark_eV": -3.3, "upper_mark_eV": -0.2}}, "shares_within_0.3_eV_of_the_valence_band_top_percent": {"I 5p": 97, "O 2p": 1, "N 2p": 1, "the rest": 1}, "shares_within_0.3_eV_of_the_conduction_band_bottom_percent": {"I 5p": 92, "C 2p": 1, "the rest": 6}, "shares_of_the_highest_filled_state_percent": {"I 5p": 98, "N 2p": 1, "O 2p": 1, "the rest": 1}, "shares_of_the_lowest_empty_state_percent": {"I 5p": 91, "C 2p": 2, "O 2p": 1, "the rest": 6}}, "structure": {"cell": {"a": 9.731, "b": 8.828, "c": 12.433, "beta": 111.39}, "sites": [["C", "4e", 0.0245, 0.2304, 0.0012], ["C", "4e", 0.28, 0.2051, 0.0267], ["H", "4e", 0.041, 0.1469, 0.501], ["H", "4e", 0.1335, 0.0289, 0.0155], ["H", "4e", 0.2826, 0.1706, 0.5242], ["H", "4e", 0.2828, 0.731, 0.5339], ["H", "4e", 0.3977, 0.5857, 0.5457], ["H", "4e", 0.403, 0.7346, 0.4642], ["H", "4e", 0.4653, 0.7456, 0.1065], ["O", "4e", 0.0942, 0.6728, 0.5103], ["O", "4e", 0.3874, 0.1265, 0.0388], ["N", "4e", 0.1458, 0.1449, 0.015], ["N", "4e", 0.387, 0.702, 0.5379], ["I", "4e", 0.0756, 0.5096, 0.7867], ["I", "4e", 0.2353, 0.5073, 0.2365], ["I", "4e", 0.3898, 0.5229, 0.8089]], "relaxed_in": "r²SCAN+rVV10", "starting_structure": "a measured one from the Crystallography Open Database"}, "ground_state": {"method": "r²SCAN+rVV10", "program": "our DFT code", "energy_above_hull_meV_per_atom": 97, "magnetic_order": "none"}, "notes_on_the_results": {"notes": ["What a shell has below the lowest energy that is counted, as in the 2s bands of N, O and F, is left out, so its count can be short. That limit may run through a band here, so the marks and centres of C 2p and H 1s may depend on it.", "The remaining notes are on the crystal's structure and ground state.", "The ground state's band edges weren't searched for again with spin–orbit coupling, so its gap with that may be too wide.", "In our tests on crystals of molecules, so narrow a gap in r²SCAN+rVV10 was typically 25 to 40% narrower than HSE06's, which may itself be too narrow."]}, "run_times": {"this_property": ["Our DFT code, r²SCAN+rVV10 single point with density of states (64 atoms, 3×3×3 k-mesh, 210-point k-mesh for the density of states): 5.1 min on 16 vCPUs (Intel Xeon)."]}}